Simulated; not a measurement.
{"formula": "KLaS2", "space_group": "R-3m", "property": "phonon spectrum", "method": {"name": "harmonic phonons by finite displacements in r²SCAN+rVV10", "program": "The DFT code for the forces and phonopy 4.13 for the interpolation, with our own scripts for the force constants and sums", "known_error": "In our tests of r²SCAN on insulators without moments, the highest optical frequency at Γ, without any longitudinal shift, was typically 1.3% from the measured one (91 crystals) and the entropy at 298 K 1.2% (62), with nine in ten within about 6 and 4%, but one soft polar mode was 30% too low."}, "notes": ["The force constants are from frozen waves at 8 distinct wavevectors, on a superlattice that is at least 17 Å across.", "The LO–TO splitting is from Born charges and ε∞ found by perturbation theory with r²SCAN.", "The optical frequencies at Γ are without the shift of the longitudinal modes.", "The sums over the modes are given whether or not the crystal survives to each temperature, and leave out anharmonicity and thermal expansion.", "An instability between the calculated wavevectors could be missed, as could a weak one to a uniform strain.", "The Debye temperature is that of a Debye spectrum with the same mean frequency, and can lie far from the usual one, which rests on the sound waves.", "The dispersion's lines are in the reciprocal axes of the conventional cell, and run from Γ up to the wave that doubles the primitive cell. A point with * is interpolated, which is least sure for the lowest branches, and can make a real mode imaginary. At ζ = 0 the longitudinal modes have their shift for that direction.", "Wavevectors q are in the reciprocal axes of the conventional cell.", "The remaining notes are on the crystal's structure and ground state.", "The gap in r²SCAN+rVV10 is typically 20 to 30% too narrow, by our tests."], "values": {"has_imaginary_modes": false, "highest_frequency_cm-1": 294, "optical_frequencies_at_gamma_cm-1": [101, 101, 159, 174, 174, 194, 194, 221, 246], "highest_longitudinal_frequency_at_gamma_cm-1": 294, "frequencies_at_zone_boundary_cm-1": {"q = (0, 0, 3/2)": [43, 43, 69, 92, 92, 145, 170, 170, 197, 197, 262, 274], "q = (0, 1/2, 1)": [68, 83, 103, 114, 134, 164, 184, 191, 195, 202, 217, 260], "q = (1/2, 0, 1/2)": [81, 86, 101, 133, 134, 142, 180, 194, 202, 206, 213, 258]}, "dispersion_cm-1": {"(ζ, 0, 0)": {"ζ = 0": [0, 0, 0, 101, 101, 159, 174, 194, 194, 221, 246, 294], "ζ = 3/8*": [76, 80, 101, 122, 136, 138, 178, 195, 196, 208, 220, 268], "ζ = 3/4": [50, 59, 95, 102, 123, 150, 180, 192, 193, 210, 238, 264], "ζ = 9/8*": [49, 50, 68, 94, 104, 148, 173, 194, 196, 199, 253, 273], "ζ = 3/2": [68, 83, 103, 114, 134, 164, 184, 191, 195, 202, 217, 260]}, "(ζ, ζ, 0)": {"ζ = 0": [0, 0, 0, 101, 101, 159, 174, 194, 194, 221, 246, 294], "ζ = 1/6*": [59, 75, 107, 110, 117, 143, 183, 194, 194, 211, 227, 274], "ζ = 1/4": [77, 97, 114, 118, 134, 145, 187, 193, 201, 209, 212, 258], "ζ = 1/3*": [78, 112, 112, 131, 139, 139, 190, 195, 195, 209, 211, 253], "ζ = 1/2": [68, 83, 103, 114, 134, 164, 184, 191, 195, 202, 217, 260]}, "(0, 0, ζ)": {"ζ = 0": [0, 0, 0, 101, 101, 174, 174, 175, 194, 194, 246, 281], "ζ = 3/8*": [16, 16, 24, 100, 100, 170, 173, 173, 195, 195, 249, 280], "ζ = 3/4*": [30, 30, 46, 97, 97, 160, 172, 172, 196, 196, 254, 278], "ζ = 9/8*": [40, 40, 63, 93, 93, 150, 171, 171, 197, 197, 260, 276], "ζ = 3/2": [43, 43, 69, 92, 92, 145, 170, 170, 197, 197, 262, 274]}}, "density_of_states": {"bin_width_cm-1": 20, "percent_of_modes": [0, 1, 4, 9, 6, 14, 9, 8, 3, 22, 13, 3, 4, 5, 1]}, "mean_frequency_cm-1": 158, "mean_frequency_by_element_cm-1": {"K": 122, "La": 113, "S": 199}, "debye_temperature_of_the_mean_frequency_K": 303, "widest_gap_cm-1": 0, "zero_point_energy_meV_per_atom": 29.4, "vibrational_free_energy_meV_per_atom": {"50 K": 29, "100 K": 25, "200 K": 5, "298 K": -26, "600 K": -163, "1000 K": -406}, "vibrational_entropy_J_per_K_mol_atoms": {"50 K": 3.6, "100 K": 11.8, "200 K": 25.5, "298 K": 34.6, "600 K": 51.6, "1000 K": 64.2}, "isochoric_heat_capacity_J_per_K_mol_atoms": {"50 K": 7.5, "100 K": 16.4, "200 K": 22.2, "298 K": 23.6, "600 K": 24.6, "1000 K": 24.8}, "isochoric_specific_heat_at_298_K_J_per_g_K": 0.39, "mean_on_site_force_constant_N_per_m": {"K": 36, "La": 129, "S": 79}, "rms_displacement_along_one_axis_at_298_K_Å": {"K": 0.126, "La": 0.091, "S": 0.1}, "rms_displacement_along_one_axis_at_0_K_Å": {"K": 0.061, "La": 0.037, "S": 0.055}, "rms_displacement_by_axis_at_298_K_Å": {"K": {"c": 0.115, "perpendicular to c": 0.132}, "La": {"c": 0.105, "perpendicular to c": 0.083}, "S": {"c": 0.104, "perpendicular to c": 0.098}}}, "structure": {"cell": {"a": 4.273, "c": 21.747}, "sites": [["K", "3a", 0, 0, 0], ["La", "3b", 0, 0, 0.5], ["S", "6c", 0, 0, 0.2374]], "relaxed_in": "r²SCAN+rVV10", "starting_structure": "a measured one from the Crystallography Open Database"}, "ground_state": {"method": "r²SCAN+rVV10", "program": "dft", "energy_above_hull_meV_per_atom": 0, "magnetic_order": "none"}, "notes_on_the_results": {"notes": ["The zone's boundary is listed only where a wave doubles the cell. The softest mode there has 77% of its kinetic energy on La and 23% on S, and moves the atoms mostly perpendicular to c. La moves furthest.", "The spectrum has no gap wider than 6 cm⁻¹."]}, "run_times": {"this_property": ["r²SCAN+rVV10 single point, 7 runs (4 atoms, 256 k-points): 8 to 17 s each on 4 vCPUs (AMD EPYC), summing to 1.7 min.", "r²SCAN+rVV10 single point, 27 runs: from 9 s (8 atoms, 128 k-points) to 24 s (16 atoms, 64 k-points) on 16 vCPUs (AMD EPYC), summing to 6.6 min.", "r²SCAN DFPT permittivity and Born charges with their ground state (4 atoms, 108 k-points, further k-points of its own for the field's response): 13 s on 4 vCPUs (AMD EPYC).", "phonopy, phonon spectrum and thermal properties from given force constants (4 atoms): 1 s on 4 vCPUs (Intel Xeon).", "phonopy, phonon density of states from given force constants (4 atoms): 2 s on 4 vCPUs (Intel Xeon).", "phonopy, phonon dispersion from given force constants (4 atoms): 2 s on 4 vCPUs (Intel Xeon).", "Together these used 1.9 vCPU-hours."]}}